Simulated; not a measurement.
{"formula": "FeAl6", "space_group": "Cmcm", "property": "orbital make-up of the electronic states", "method": {"name": "r²SCAN, with Löwdin's projections of the states", "program": "our DFT code", "known_error": "In our tests on 61 crystals, our DFT code and VASP agreed within 0.05 eV on a centre and 1 point on a share nine times in ten, but another choice of orbitals often changes a share by 10 to 60% of itself, and typically moves a centre by 0.1 eV, or by 0.3 for an early metal's d and 0.7 for a metal's p."}, "notes": ["Our DFT code projects the states on free atoms' orbitals, made orthogonal by Löwdin's method, and our own script averages over energy, so counts and shares are approximate.", "A shell's centre is the mean energy of the middle 80% of its filled states, over all its element's atoms, and its marks are the means around their 10% and 90% points. Its count includes its share of the bonds, so a formally empty shell has one too.", "Energies are from the Fermi level, and states are counted down to −12 eV, or −17 for Al 3p. A shell may have gaps between its marks, so its centre is a mean and needn't be a level. Weight in a distant band can pull a mark far out, and the centre too.", "Densities of states are of both spins, and are converged to about 5%, except beside narrow peaks and in dips. Those at the Fermi level are averaged over about 0.1 eV, so beside a steep edge they take in its tail.", "The rest of the states lies in shells that aren't named, such as most elements' outer s, or in no orbital, as between the atoms. Most metals' empty p shells aren't projected on, so their neighbours' counts and shares take in part of that weight.", "The remaining notes are on the crystal's structure and ground state.", "r²SCAN puts the magnetic metals Cr, Fe and Co too low in energy beside many of their compounds, so one that has been made can seem unstable, most of all where that element is among its competing phases."], "values": {"filled_shells": {"Fe 3d": {"electrons_per_atom": 7.2, "centre_eV": -1.97, "lower_mark_eV": -3.7, "upper_mark_eV": -0.9}, "Al 3p": {"electrons_per_atom": 2.1, "centre_eV": -4.53, "lower_mark_eV": -9.0, "upper_mark_eV": -1.1}}, "states_at_the_fermi_level_per_eV_per_atom": 0.33, "mean_states_per_eV_per_atom_in_ranges_from_the_fermi_level": {"−1.5 to 0 eV": 0.48, "−0.3 to 0 eV": 0.29, "0 to 0.3 eV": 0.29, "0 to 1.5 eV": 0.42}, "shares_at_the_fermi_level_percent": {"Al 3p": 47, "Fe 3d": 32, "the rest": 21}, "states_at_the_fermi_level_per_eV_per_atom_of_its_element": {"Fe 3d": 0.73, "Al 3p": 0.18}}, "structure": {"cell": {"a": 7.378, "b": 6.392, "c": 8.706}, "sites": [["Fe", "4c", 0, 0.0388, 0.25], ["Al", "8e", 0.1767, 0, 0], ["Al", "8f", 0, 0.353, 0.0988], ["Al", "8g", 0.1819, 0.7088, 0.25]], "relaxed_in": "r²SCAN", "starting_structure": "a calculated one from the Materials Project"}, "ground_state": {"method": "r²SCAN", "program": "our DFT code", "energy_above_hull_meV_per_atom": 6, "magnetic_order": "none"}, "notes_on_the_results": {"notes": ["Within 1.5 eV of the Fermi level the density of states, per eV and atom and averaged over about 0.1 eV, is highest (1.03) at −1.25 eV. It stays above half of that from −1.68 to −1.02 eV. Within 1.5 eV of the Fermi level it is lowest (0.22) at −0.40 eV."]}, "run_times": {"this_property": ["Our DFT code, r²SCAN single point with density of states (14 atoms, 256 k-points, 1,568-point k-mesh for the density of states): 24 s on 16 vCPUs (Intel Xeon)."]}}